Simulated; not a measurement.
{"formula": "Ba3B6O11F2", "space_group": "P2_1", "property": "Seebeck coefficient against doping and temperature", "of": {"carriers": "holes"}, "method": {"name": "Boltzmann equation at a constant relaxation time, on r²SCAN's bands with spin–orbit coupling", "program": "The DFT code and BoltzTraP2 26.3.1", "known_error": "In our only tests with gaps over 1 eV in r²SCAN, on three oxides and TiCoSb, whose gaps reach 2.2 eV, it fell short of all 14 measured coefficients, typically by a third. Our checks add no k-points between the lines that a note describes, so a value can occasionally be off by several times what they show, above all where many bands cross near an edge, as in a supercell."}, "notes": ["Each mass is that of one parabolic band with as many holes and the same conductivity or Seebeck coefficient.", "The values without an axis are for grains of all orientations side by side. In so low a symmetry the axes are the conductivity's principal ones, which are found anew at each doping and temperature.", "While one sign of carrier conducts, the coefficient depends on how the relaxation time changes with energy, and not on its length. The second set of values has scattering in proportion to the density of states, which in doped crystals missed measurements by more, nearly always falling short, and sometimes had the wrong sign.", "The highest power factor is sought among the dopings of 10¹⁷ to 10²¹ per cm³ that give the coefficient the carriers' own sign, and leave the Fermi level within 0.5 eV of the gap.", "Doping only moves the Fermi level in the static crystal's bands, which is crude at 10²¹ per cm³. Phonon drag and polarons are left out, and whether the crystal can be so doped or so heated isn't calculated.", "The remaining notes are on the crystal's structure and ground state.", "The gap in r²SCAN is typically 20 to 30% too narrow, by our tests."], "caution": "Some of these results are doubtful; see the notes after them.", "values": {"net_doping_per_cm3": [1e+18, 1e+19, 1e+20, 1e+21], "seebeck_coefficient_microvolt_per_K": {"300 K": [744, 546, 347, 142], "600 K": [763, 564, 365, 157], "900 K": [774, 576, 377, 171]}, "seebeck_coefficient_with_scattering_by_density_of_states_microvolt_per_K": {"300 K": [735, 537, 338, 135], "600 K": [760, 562, 362, 156], "900 K": [775, 577, 378, 173]}, "seebeck_coefficient_by_axis_microvolt_per_K": {"best conducting": {"300 K": [764, 565, 366, 163], "600 K": [775, 576, 377, 169], "900 K": [784, 585, 386, 180]}, "second": {"300 K": [721, 523, 323, 112], "600 K": [740, 542, 342, 132], "900 K": [752, 553, 354, 145]}, "third": {"300 K": [752, 554, 356, 163], "600 K": [784, 585, 386, 182], "900 K": [806, 607, 408, 206]}}, "conductivity_over_relaxation_time_1e18_per_ohm_m_s": {"300 K": [0.0014, 0.014, 0.14, 1.3], "600 K": [0.00087, 0.0087, 0.086, 0.75], "900 K": [0.00061, 0.0061, 0.06, 0.53]}, "conductivity_over_relaxation_time_by_axis_1e18_per_ohm_m_s": {"best conducting": {"300 K": [0.0022, 0.021, 0.21, 2.0], "600 K": [0.0015, 0.015, 0.15, 1.3], "900 K": [0.0011, 0.011, 0.11, 0.98]}, "second": {"300 K": [0.0019, 0.019, 0.19, 1.5], "600 K": [0.00097, 0.0097, 0.095, 0.78], "900 K": [0.00062, 0.0062, 0.061, 0.51]}, "third": {"300 K": [0.00022, 0.0022, 0.022, 0.2], "600 K": [0.00015, 0.0015, 0.015, 0.14], "900 K": [0.00012, 0.0012, 0.012, 0.11]}}, "fermi_level_below_the_valence_band_top_eV": {"300 K": [-0.18, -0.12, -0.06, 0.01], "600 K": [-0.4, -0.28, -0.16, -0.03], "900 K": [-0.63, -0.45, -0.27, -0.08]}, "conductivity_mass_in_electron_masses": {"300 K": [20, 20, 20, 22], "600 K": [32, 32, 33, 37], "900 K": [46, 46, 47, 53]}, "seebeck_mass_in_electron_masses": {"300 K": [7.0, 7.0, 6.8, 5.6], "600 K": [4.0, 4.0, 4.0, 3.3], "900 K": [2.9, 2.9, 2.9, 2.5]}, "highest_power_factor_over_relaxation_time_1e10_W_per_m_K2_s": {"300 K": 2.8, "600 K": 2.0, "900 K": 1.6}, "doping_at_that_power_factor_per_cm3": {"300 K": 6e+20, "600 K": 6e+20, "900 K": 7e+20}, "seebeck_coefficient_at_that_power_factor_microvolt_per_K": {"300 K": 194, "600 K": 201, "900 K": 203}, "gap_of_these_bands_eV": 5.94}, "structure": {"cell": {"a": 6.571, "b": 8.521, "c": 9.696, "beta": 101.27}, "sites": [["Ba", "2a", 0.0054, 0, 0.2398], ["Ba", "2a", 0.4363, 0.1537, 0.9649], ["Ba", "2a", 0.4383, 0.6465, 0.4578], ["B", "2a", 0.0052, 0.3202, 0.4524], ["B", "2a", 0.0791, 0.6274, 0.1358], ["B", "2a", 0.0821, 0.8528, 0.9338], ["B", "2a", 0.0916, 0.0959, 0.6349], ["B", "2a", 0.289, 0.3818, 0.2026], ["B", "2a", 0.3091, 0.8596, 0.7335], ["O", "2a", 0.0067, 0.6761, 0.2648], ["O", "2a", 0.0538, 0.4765, 0.4483], ["O", "2a", 0.0578, 0.022, 0.9584], ["O", "2a", 0.1164, 0.2917, 0.1582], ["O", "2a", 0.1214, 0.773, 0.0692], ["O", "2a", 0.1415, 0.2207, 0.535], ["O", "2a", 0.1765, 0.7612, 0.6237], ["O", "2a", 0.2618, 0.8214, 0.8687], ["O", "2a", 0.2841, 0.5414, 0.1864], ["O", "2a", 0.2876, 0.0241, 0.6958], ["O", "2a", 0.4704, 0.307, 0.2637], ["F", "2a", 0.3583, 0.4359, 0.8874], ["F", "2a", 0.3675, 0.933, 0.3863]], "relaxed_in": "r²SCAN", "starting_structure": "a measured one from the Crystallography Open Database"}, "ground_state": {"method": "r²SCAN", "program": "dft", "energy_above_hull_meV_per_atom": 0, "magnetic_order": "none"}, "notes_on_the_results": {"notes": ["The holes are so heavy that they may hop rather than move in bands, which the calculation assumes.", "The bands have a gap of 5.94 eV, against a gap of 5.94 eV without spin–orbit coupling.", "Within 0.3 eV of their top, the valence bands have maxima at Γ (one valley) and at the zone-boundary point k = (0, 0.5, 0.5) (one valley, 0.05 eV lower). Here k is in the reciprocal axes of the conventional cell. Valleys with a barrier of under 15 meV between them count as one. Where two bands cross, the interpolation can make the crossing look like a valley.", "The sums count the calculated bands' states within 1.2 eV of the band edges, with BoltzTraP2's limit on the Fermi function's argument (fd._FD_XMAX) set to 60. For the second set, our script finds the mean squared velocity at each energy in bins of 0.005 meV, on up to eight randomly shifted k-meshes.", "BoltzTraP2 interpolated the bands from 241 k-points that symmetry leaves distinct, and misses further points near the edges by about 1 meV. The crystal's lattice planes lie up to 9.5 Å apart, so each k-point near a band edge was put on a line of 12 across the zone, at right angles to those planes. As a check, the sums were repeated with lines of half as many, and with a Fourier series that is smoother from one line to the next, each time with other random shifts. That changes the given tables of Seebeck coefficients and conductivities by 2% or less, with a coefficient's size taken as at least 86 μV/K and at most 500."]}, "run_times": {"this_property": ["r²SCAN+SOC single point with band energies, 3 runs (44 atoms, 24 k-points): from 44 s (bands at 5 k-points) to 3.0 min (bands at 58 k-points) on 16 vCPUs (AMD EPYC), summing to 5.1 min.", "r²SCAN+SOC single point with band energies, 2 runs (44 atoms, 24 k-points, bands at 91 k-points): 5.1 to 11 min each on 16 vCPUs (Intel Xeon).", "BoltzTraP2, band interpolation and Boltzmann transport, 3 runs (44 atoms, 46 bands): from 56 s (133 irreducible k-points) to 66 s (241 irreducible k-points) on 4 vCPUs (Intel Xeon), summing to 3.0 min.", "BoltzTraP2, band interpolation and search for valleys (44 atoms, 46 bands, 65 irreducible k-points): 2 s on 4 vCPUs (AMD EPYC).", "Together these used 6.0 vCPU-hours."]}}